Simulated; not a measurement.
{"material": "amorphous Zn₆₄Sn₃₆ oxide", "family": "amorphous oxide semiconductors", "design": {"base": "Zn", "second": "Sn", "second_percent": 36, "third": null, "third_percent": 0, "fourth": null, "fourth_percent": 0}, "nominal_atomic_percent": {"O": 57.63, "Sn": 15.25, "Zn": 27.12}, "method": "One cell of this glass, which learned potentials quenched from the melt and DFT then relaxed. One cell's values scatter about the glass's. Springs kept the hot anions from pairing. So fast a quench leaves more disorder than a real glass has, and the composition may really crystallise or unmix. VASP then calculated the cells in r²SCAN+rVV10 at one k-point, without spin. A cell counts as relaxed if no force is over 0.15 eV/Å. A learned potential proposes how the ions follow a strain or a field, and directions in which it slides are pinned. That can leave one cell's modulus a fifth too high. The moduli are Voigt's averages, an upper bound. Neighbours are counted within 1.32 times the cation's usual distance to its three nearest anions, and their means are over the cations. The mean bond length averages each kind of bond's median. The formation energy is from the elements' crystals and molecules, whose runs had their own cutoff and k-meshes, with no correction. The electrons' responses are plain r²SCAN's. ε∞ is from our DFT code, by perturbation theory on a 3×3×3 mesh, with the cells as VASP had relaxed them. The ions' part of κ is VASP's, with Born charges from a finite field at one k-point. The spectrum is VASP's, of independent electrons on a 3×3×3 mesh, with the empty bands raised by HSE06's shift. Tauc's line is fitted where α is 30,000 to 200,000 per cm, and no gap is given where it ends well below the cells' lowest transitions. The index is at 633 nm, from our DFT code's ε∞, with that spectrum's dispersion.", "check_against_measurements": {"summary": "Against measurements on dense films and bulk glasses of oxides and oxynitrides, this method's mean error, and its root-mean-square error in a change, were: density 1% low and 5% (45 cases); Young's modulus 18% low and 21% (29 cases); index 1% high and 3% (34 cases); dielectric constant κ 3% low and 37% (76 cases); Tauc gap 13% low and 23% (31 cases, and 1 with no value). Over amorphous materials of all sorts, they were 1% high and 2% for 50 bond lengths, and 1% high and 13% for 53 coordination numbers. No formation energy or thermal conductivity was compared. Those cases had ε∞ from VASP's finite field at one k-point, so the index and κ with our DFT code's ε∞ haven't been compared with measurements.", "properties": {"density": {"bar": "met", "least_change_taken_as_resolved": "12%"}, "Young's modulus": {"bar": "missed, with an error in a change of 21% (23% among films), against a bar of 11% and 64% for predicting no change", "least_change_taken_as_resolved": "26%"}, "refractive index": {"bar": "missed, with an error in a change of 4.1% among films, against a bar of 3.5% and 19% for predicting no change", "least_change_taken_as_resolved": "7%"}, "dielectric constant κ": {"bar": "missed, with an error in a change of 37% (45% among films), against a bar of 15% and 90% for predicting no change", "least_change_taken_as_resolved": "57%"}, "mean bond length": {"bar": "missed, with an error in a change of 2.7% among films, against a bar of 2% and 22% for predicting no change", "least_change_taken_as_resolved": "4%"}, "mean coordination number": {"bar": "missed, with an error in a change of 13% (15% among films), against a bar of 10% and 69% for predicting no change", "least_change_taken_as_resolved": "17%"}}}, "atoms_in_the_cell": {"O": 56, "Sn": 15, "Zn": 26}, "density_g_per_cm3": 6.157, "youngs_modulus_gpa": 104.69, "mean_coordination": 4.878, "mean_bond_length_angstrom": 2.025, "formation_energy_ev_per_atom": -1.652, "static_dielectric_constant": 14.646, "refractive_index": 2.194, "bulk_modulus_gpa": 108.454, "shear_modulus_gpa": 39.089, "electronic_dielectric_constant": 4.445, "hse06_gap_between_levels_at_gamma_ev": 1.824, "failures": [], "structure_from_the_learned_potential": {"cubic_cell_side_angstrom": 10.588, "positions_angstrom": {"O": [[2.065, 5.784, 6.956], [9.355, 4.936, 6.102], [1.073, 5.243, 3.985], [7.672, 7.285, 9.392], [5.462, 3.191, 3.375], [3.063, 9.033, 8.596], [6.558, 0.267, 1.854], [3.297, 5.48, 1.967], [5.361, 3.684, 0.541], [0.83, 0.83, 8.907], [7.061, 4.298, 8.172], [3.221, 0.472, 6.454], [6.954, 2.065, 9.635], [3.821, 8.7, 1.457], [0.915, 8.051, 2.494], [4.469, 3.286, 6.436], [2.416, 3.111, 0.467], [5.121, 6.494, 10.196], [10.244, 8.422, 0.07], [10.281, 4.262, 8.952], [4.217, 1.327, 9.07], [0.471, 10.276, 5.606], [5.674, 9.011, 6.836], [5.409, 6.309, 7.119], [3.968, 6.129, 4.473], [7.966, 4.785, 0.29], [6.148, 6.036, 2.169], [2.878, 2.812, 3.961], [1.583, 0.467, 0.846], [9.536, 10.582, 1.806], [4.136, 1.12, 1.51], [3.055, 8.214, 5.829], [8.389, 7.525, 6.944], [8.594, 9.032, 3.981], [9.154, 6.61, 2.9], [9.009, 2.091, 7.504], [3.94, 4.136, 8.828], [5.269, 8.529, 3.652], [8.697, 1.491, 4.34], [5.52, 9.336, 9.55], [2.58, 6.556, 10.069], [9.243, 9.947, 7.332], [0.57, 2.457, 2.79], [2.784, 10.521, 3.381], [8.434, 10.195, 9.662], [0.233, 7.302, 8.331], [0.949, 2.59, 6.176], [0.381, 5.362, 0.901], [7.11, 3.788, 5.558], [5.74, 0.513, 4.455], [0.306, 7.416, 5.438], [9.629, 2.359, 0.307], [6.091, 1.301, 7.149], [8.43, 3.651, 2.711], [6.791, 6.711, 4.986], [7.645, 8.244, 1.462]], "Sn": [[9.567, 8.506, 2.042], [5.808, 2.383, 5.152], [9.306, 1.909, 2.403], [5.013, 7.607, 5.484], [0.1, 1.0, 7.102], [9.562, 8.789, 5.705], [4.769, 10.291, 2.799], [3.813, 4.875, 0.102], [8.491, 3.497, 9.456], [3.942, 8.095, 10.136], [9.176, 8.41, 8.841], [4.523, 10.358, 7.789], [7.398, 5.59, 6.542], [2.393, 1.818, 2.214], [5.462, 2.887, 8.425]], "Zn": [[7.028, 9.684, 0.32], [9.252, 5.081, 1.694], [6.958, 6.479, 0.398], [7.734, 0.694, 8.159], [4.494, 6.982, 2.546], [7.252, 7.252, 3.216], [8.849, 2.97, 5.687], [0.661, 6.77, 10.203], [2.862, 2.266, 5.971], [6.602, 4.15, 2.087], [1.964, 9.447, 1.825], [0.634, 3.652, 10.558], [2.32, 9.884, 5.17], [0.993, 3.422, 4.425], [6.235, 7.769, 8.285], [9.925, 5.969, 4.528], [2.097, 6.539, 5.086], [5.766, 1.823, 0.753], [0.206, 5.373, 7.449], [1.46, 6.137, 2.299], [2.469, 1.342, 9.851], [2.009, 7.727, 7.539], [3.82, 5.139, 7.184], [7.528, 0.029, 3.76], [3.994, 4.412, 3.547], [10.234, 0.387, 10.49]]}}, "structure_relaxed_by_dft": {"cubic_cell_side_angstrom": 10.568, "positions_angstrom": {"O": [[2.058, 5.777, 6.93], [9.341, 4.919, 6.089], [1.064, 5.234, 3.974], [7.674, 7.248, 9.368], [5.463, 3.181, 3.348], [3.059, 9.027, 8.581], [6.566, 0.279, 1.864], [3.29, 5.464, 1.959], [5.358, 3.676, 0.497], [0.831, 0.818, 8.885], [7.044, 4.299, 8.165], [3.196, 0.485, 6.466], [6.95, 2.052, 9.62], [3.817, 8.687, 1.458], [0.907, 8.034, 2.51], [4.465, 3.289, 6.424], [2.418, 3.102, 0.473], [5.113, 6.486, 10.157], [10.227, 8.405, 0.076], [10.269, 4.26, 8.935], [4.22, 1.322, 9.07], [0.464, 10.264, 5.584], [5.67, 9.001, 6.819], [5.395, 6.303, 7.111], [3.955, 6.13, 4.456], [7.949, 4.753, 0.292], [6.124, 6.016, 2.159], [2.881, 2.813, 3.957], [1.583, 0.466, 0.844], [9.533, 10.551, 1.811], [4.138, 1.122, 1.503], [3.056, 8.21, 5.822], [8.372, 7.506, 6.926], [8.573, 9.007, 3.977], [9.123, 6.595, 2.882], [8.986, 2.098, 7.512], [3.906, 4.12, 8.804], [5.282, 8.516, 3.648], [8.67, 1.479, 4.349], [5.513, 9.321, 9.537], [2.573, 6.552, 10.049], [9.219, 9.935, 7.314], [0.561, 2.418, 2.808], [2.783, 10.507, 3.374], [8.415, 10.174, 9.645], [0.233, 7.307, 8.3], [0.934, 2.607, 6.178], [0.389, 5.349, 0.892], [7.099, 3.785, 5.551], [5.699, 0.511, 4.455], [0.308, 7.399, 5.41], [9.615, 2.347, 0.31], [6.075, 1.3, 7.138], [8.426, 3.642, 2.726], [6.775, 6.683, 4.973], [7.621, 8.229, 1.458]], "Sn": [[9.542, 8.488, 2.044], [5.797, 2.388, 5.135], [9.276, 1.892, 2.403], [5.007, 7.595, 5.476], [0.092, 1.002, 7.087], [9.546, 8.766, 5.696], [4.762, 10.269, 2.786], [3.801, 4.869, 0.093], [8.485, 3.473, 9.426], [3.931, 8.086, 10.118], [9.158, 8.4, 8.827], [4.523, 10.349, 7.776], [7.388, 5.581, 6.535], [2.392, 1.815, 2.21], [5.451, 2.889, 8.431]], "Zn": [[7.008, 9.67, 0.324], [9.244, 5.065, 1.685], [6.946, 6.455, 0.392], [7.708, 0.683, 8.143], [4.478, 6.977, 2.535], [7.218, 7.243, 3.208], [8.84, 2.965, 5.672], [0.653, 6.747, 10.164], [2.851, 2.281, 5.968], [6.608, 4.14, 2.062], [1.946, 9.425, 1.829], [0.637, 3.634, 10.54], [2.32, 9.881, 5.16], [0.987, 3.416, 4.415], [6.222, 7.752, 8.281], [9.888, 5.947, 4.508], [2.088, 6.542, 5.059], [5.77, 1.816, 0.749], [0.215, 5.351, 7.422], [1.459, 6.122, 2.29], [2.468, 1.333, 9.829], [2.01, 7.721, 7.522], [3.808, 5.125, 7.159], [7.494, 0.015, 3.786], [4.001, 4.413, 3.537], [10.223, 0.373, 10.475]]}}, "run_times": ["r²SCAN response to a field in our DFT code, 4 runs (97 to 99 atoms): 26 to 32 s each on one H100."]}